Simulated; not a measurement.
{"material": "amorphous As₃₁Sb₁₅Si₁₃Te₄₁", "family": "chalcogenide glasses", "design": {"Ge": 0, "As": 31, "Sb": 15, "Si": 13, "Ga": 0, "chalcogens": {"Te": 100}}, "nominal_atomic_percent": {"As": 31, "Sb": 15, "Si": 13, "Te": 41.0}, "method": "One small cell of this glass, which a learned potential quenched from the melt. r²SCAN-D3 in the DFT code relaxed the atoms without spin, in a cell whose volume the potential had set, and HSE06 was run on the result. A gap lies between a cell's highest filled and lowest empty levels at Γ. The gap without tail states leaves about four orbitals per hundred atoms out of each band. The formation energy is from the elements' crystals, with no correction. The quench is many orders of magnitude faster than any real melt's, and the glass has no hydrogen or pores, so a deposited film may be denser or lighter. This composition may crystallise or unmix when it is really melted. In tests r²SCAN-D3 lowered the potential's resting cells by 20 to 75 meV/atom, so the potential's structures are approximate. No glass with Sb and without Ge was compared with measurements. In such selenides this potential has given Sb four Se at 2.72 Å, where measured Ge–Ga–Sb–Se glasses have three at 2.58 Å, so this network may be its artefact.", "check_against_measurements": "None of these values has been checked against measurements.", "atoms_in_the_cell": {"As": 24, "Sb": 12, "Si": 10, "Te": 32}, "shows_crystalline_order": false, "formation_energy_ev_per_atom": 0.051, "r2scan_gap_ev": 0.258, "r2scan_gap_without_tail_states_ev": 1.08, "hse06_gap_ev": 0.387, "hse06_gap_without_tail_states_ev": 1.413, "relaxation": {"converged": true, "steps": 13, "energy_change_ev": -2.021, "largest_force_left_ev_per_angstrom": 0.034}, "structure_from_the_learned_potential": {"cubic_cell_side_angstrom": 13.539, "positions_angstrom": {"As": [[7.459, 11.769, 3.814], [1.852, 4.742, 10.87], [1.26, 2.05, 0.755], [12.021, 7.414, 6.889], [8.451, 1.87, 0.142], [12.73, 3.33, 1.341], [10.228, 10.753, 1.077], [10.418, 5.814, 13.294], [9.901, 6.218, 7.407], [12.107, 8.417, 9.201], [8.585, 9.458, 6.934], [10.423, 12.818, 5.856], [12.073, 4.073, 12.574], [4.06, 12.831, 11.267], [13.391, 3.059, 8.287], [7.459, 9.354, 3.201], [3.014, 7.946, 9.007], [0.033, 5.988, 12.072], [13.144, 12.982, 1.644], [11.799, 11.272, 7.204], [5.959, 1.251, 0.579], [4.798, 2.939, 12.67], [6.983, 6.163, 5.372], [0.932, 5.277, 8.603]], "Sb": [[10.384, 1.137, 7.783], [5.321, 9.676, 12.801], [7.073, 7.555, 9.29], [8.63, 13.037, 9.442], [0.492, 11.666, 5.716], [1.758, 12.602, 8.219], [0.634, 11.576, 13.096], [12.377, 10.665, 2.812], [11.225, 6.917, 2.136], [1.892, 1.728, 7.092], [3.919, 4.132, 4.364], [9.336, 7.808, 11.551]], "Si": [[6.932, 8.598, 5.425], [8.329, 11.66, 6.053], [5.15, 11.333, 4.254], [10.897, 13.064, 0.859], [6.171, 0.047, 12.086], [10.366, 4.453, 5.902], [12.612, 6.199, 9.866], [3.348, 1.553, 11.24], [3.434, 6.523, 10.884], [12.587, 3.613, 6.101]], "Te": [[1.248, 9.052, 5.788], [3.565, 13.301, 4.144], [8.172, 4.507, 0.28], [9.533, 1.025, 2.388], [0.262, 5.663, 2.053], [5.819, 5.74, 3.051], [3.041, 4.005, 0.768], [3.296, 12.402, 0.211], [12.86, 1.529, 4.771], [5.709, 5.46, 10.57], [10.52, 4.759, 9.533], [0.758, 9.335, 1.275], [3.916, 2.49, 8.932], [7.649, 11.624, 12.505], [0.548, 5.408, 5.123], [0.828, 1.479, 11.7], [10.497, 8.883, 5.221], [6.662, 12.898, 7.451], [7.228, 1.712, 10.456], [5.107, 9.573, 9.786], [4.747, 9.699, 6.172], [4.824, 5.466, 6.713], [10.792, 0.628, 12.151], [5.492, 1.766, 4.422], [3.277, 7.571, 13.148], [12.691, 12.771, 9.252], [7.411, 7.851, 0.013], [8.546, 2.747, 6.317], [1.004, 9.27, 10.058], [4.882, 9.558, 2.443], [11.169, 9.948, 12.301], [9.933, 4.804, 3.434]]}}, "structure_relaxed_by_dft": {"cubic_cell_side_angstrom": 13.539, "positions_angstrom": {"As": [[7.338, 11.479, 3.756], [1.905, 4.681, 11.002], [1.314, 1.957, 1.167], [12.224, 7.211, 7.291], [8.415, 2.067, 0.019], [12.688, 3.148, 1.621], [10.117, 11.011, 0.831], [10.464, 5.734, 13.277], [9.98, 6.149, 7.517], [12.161, 8.347, 9.494], [8.701, 9.184, 6.643], [10.386, 12.586, 5.669], [12.134, 3.956, 12.817], [4.132, 13.0, 11.233], [13.457, 3.066, 8.187], [7.278, 9.024, 3.321], [3.019, 7.902, 9.102], [0.082, 5.925, 12.303], [13.083, 13.137, 1.339], [11.87, 11.214, 7.131], [5.964, 1.515, 0.496], [4.708, 3.159, 12.711], [6.754, 5.929, 5.602], [0.909, 5.29, 8.772]], "Sb": [[10.489, 0.986, 7.482], [5.265, 9.637, 13.051], [7.016, 8.041, 9.253], [8.812, 13.013, 9.36], [0.444, 11.821, 5.593], [1.876, 12.795, 7.904], [0.57, 11.611, 12.86], [12.246, 10.923, 2.637], [11.123, 6.874, 2.171], [2.0, 1.972, 6.898], [3.731, 3.816, 4.48], [9.316, 8.147, 11.3]], "Si": [[6.79, 8.356, 5.556], [8.298, 11.419, 5.968], [5.053, 11.148, 4.286], [10.837, 13.267, 0.553], [6.248, 0.25, 12.057], [10.404, 4.379, 5.948], [12.64, 6.09, 10.142], [3.301, 1.654, 11.39], [3.513, 6.492, 10.969], [12.64, 3.573, 5.976]], "Te": [[1.107, 9.038, 5.429], [3.493, 13.116, 4.056], [8.096, 4.67, 0.222], [9.532, 1.136, 2.23], [0.169, 5.58, 2.263], [5.693, 5.437, 3.219], [2.957, 4.127, 0.84], [3.366, 12.099, 0.044], [13.339, 1.61, 4.627], [5.854, 5.665, 10.376], [10.468, 4.784, 9.752], [0.586, 9.449, 1.252], [3.78, 2.654, 9.146], [7.528, 11.731, 12.665], [0.514, 5.583, 5.091], [0.845, 1.457, 12.099], [11.601, 8.947, 5.403], [6.728, 12.662, 7.448], [7.324, 1.672, 10.236], [4.824, 9.729, 9.878], [4.528, 9.491, 6.167], [4.511, 5.253, 6.821], [10.772, 0.679, 11.809], [5.478, 1.551, 4.338], [3.437, 7.369, 13.298], [12.963, 12.942, 9.231], [7.771, 8.115, 0.018], [8.52, 2.746, 6.384], [1.008, 9.436, 9.867], [4.725, 9.281, 2.546], [11.048, 10.373, 12.022], [9.674, 4.933, 3.55]]}}, "run_times": ["a learned potential's quench at 0.5 K/ps in LAMMPS, 4 melts to a run, 4 runs (400 atoms): 4,798 to 4,850 s each on 4 vCPUs (AMD EPYC).", "a learned potential's quench of 6 small cells in LAMMPS (78 atoms): 262 s on 4 vCPUs (AMD EPYC).", "r²SCAN-D3 relaxation, 6 runs (78 to 83 atoms): 118 to 319 s each on 16 vCPUs (AMD EPYC).", "r²SCAN-D3 single point, 6 runs (78 to 83 atoms): 8 to 22 s each on 16 vCPUs (AMD EPYC, Intel Xeon).", "HSE06 single point, 6 runs (78 to 83 atoms): 31 to 44 s each on 16 vCPUs (AMD EPYC)."]}